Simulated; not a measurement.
{"formula": "Ni5Pt", "space_group": "C2/m", "property": "band gap", "method": {"name": "HSE06, without phonons or spin–orbit coupling", "program": "dft", "known_error": "In our tests HSE06 closed several narrow gaps, of up to 0.3 eV, and an optical one of 0.75 eV. A zero can also be false where the real crystal has a lower symmetry."}, "notes": ["The remaining notes are on the crystal's structure and ground state.", "r²SCAN can give a metal moments that are too large, or that the real one lacks, and can choose the wrong order."], "values": {"band_gap_eV": 0.0}, "structure": {"cell": {"a": 4.385, "b": 7.604, "c": 4.388, "beta": 109.28}, "sites": [["Ni", "2a", 0, 0, 0], ["Ni", "4g", 0, 0.3285, 0], ["Ni", "4h", 0, 0.1664, 0.5], ["Pt", "2d", 0, 0.5, 0.5]], "relaxed_in": "r²SCAN", "starting_structure": "a calculated one from the Alexandria database"}, "ground_state": {"method": "r²SCAN", "program": "dft", "energy_above_hull_meV_per_atom": 8, "band_gap_eV": 0.0, "band_gap_with_spin_orbit_eV": 0.0, "magnetic_order": "ferromagnetic"}, "notes_on_the_results": {"notes": ["Neither spin has a gap at the Fermi level in HSE06."]}, "run_times": {"this_property": ["HSE06 single point with band energies (6 atoms, 6×6×6 k-mesh, bands at 11 k-points, spin-polarised): 13 min on 16 vCPUs (Intel Xeon).", "HSE06 single point (6 atoms, 6×6×6 k-mesh, spin-polarised): 8.2 min on 16 vCPUs (AMD EPYC).", "Together these used 5.7 vCPU-hours."]}}